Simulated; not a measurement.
{"formula": "MgIrPdZn", "space_group": "Pmmm", "property": "relaxed structure and formation energy", "method": {"name": "r²SCAN", "program": "our DFT code", "known_error": "On alloys and other crystals with few anions or none in our tests, it missed measured formation enthalpies by 0.05 eV per atom and volumes by 1.5% on average. Its competing phases and elements may have used any of our builds. Put on one zero, their energies agreed within 0.13 meV per atom in nine of ten, but about one magnetic run in fifty ended in another state."}, "notes": ["A learned potential took the relaxation's first steps, and DFT finished it. No distortion of lower symmetry was looked for, except any that an order of spins or orbitals brings, so the crystal may be unstable against one.", "The values with spin–orbit coupling rest on a further run, with no atom moved. All the others leave it out. In our tests on six compounds, our DFT code and VASP differed by 0.01 eV per atom on average in the coupling's effect on the formation energy.", "The hull is built from a list of measured and predicted phases of these elements, in the same method. Most of those were relaxed by a learned potential and then loosely by DFT, which in a few left the potential's cell as it was.", "In our tests the cohesive energies of 22 transition metals missed by 0.4 eV per atom on average, and a compound carries its elements' errors in proportion.", "The states at the Fermi level are averaged over about 0.1 eV.", "Our list of phases has no other structure of this formula, so none was compared."], "values": {"formation_energy_eV_per_atom": -0.499, "energy_above_hull_meV_per_atom": 11, "cohesive_energy_eV_per_atom": 4.1, "band_gap_eV": 0.0, "states_at_fermi_level_per_eV_per_atom": 0.25, "unenhanced_sommerfeld_coefficient_mJ_per_K2_per_mol_of_atoms": 0.6, "density_g_per_cm3": 11.32, "volume_Å3_per_atom": 14.24, "magnetic_order": "none", "formation_energy_with_spin_orbit_eV_per_atom": -0.485, "band_gap_with_spin_orbit_eV": 0.0, "states_at_fermi_level_with_spin_orbit_per_eV_per_atom": 0.27, "dimensions_of_bonding": 3, "is_polar": false, "nearest_neighbours_Å": {"Ir–Zn": 2.63, "Mg–Pd": 2.63}, "neighbours": {"Mg": "4 Pd at 2.63 Å, 4 Ir at 2.66 Å and 4 Zn at 3.02 Å", "Ir": "4 Zn at 2.63 Å, 4 Mg at 2.66 Å and 4 Pd at 3.02 Å", "Pd": "4 Mg at 2.63 Å, 4 Zn at 2.66 Å and 4 Ir at 3.02 Å", "Zn": "4 Ir at 2.63 Å, 4 Pd at 2.66 Å and 4 Mg at 3.02 Å"}, "shortest_distances_of_other_pairs_Å": {"Mg–Mg": 3.13, "Ir–Ir": 3.13, "Pd–Pd": 3.13, "Zn–Zn": 3.13}, "lowest_mixture_of_other_formulas": [{"formula": "MgPd2Zn", "space_group": "P4/mmm", "share_of_atoms": 0.483, "formation_energy_eV_per_atom": -0.67, "structure_is_from": "OQMD"}, {"formula": "Mg2Ir3", "space_group": "C2/m", "share_of_atoms": 0.323, "formation_energy_eV_per_atom": -0.377, "structure_is_from": "the Materials Project"}, {"formula": "Ir4Zn9", "space_group": "I4/mmm", "share_of_atoms": 0.168, "formation_energy_eV_per_atom": -0.305, "structure_is_from": "our own calculations"}, {"formula": "IrPd2Zn3", "space_group": "Cmmm", "share_of_atoms": 0.026, "formation_energy_eV_per_atom": -0.497, "structure_is_from": "our own calculations"}], "energy_above_that_mixture_meV_per_atom": 11}, "structure": {"cell": {"a": 3.126, "b": 4.226, "c": 4.313}, "sites": [["Mg", "1a", 0, 0, 0], ["Ir", "1d", 0.5, 0, 0.5], ["Pd", "1f", 0.5, 0.5, 0], ["Zn", "1g", 0, 0.5, 0.5]], "relaxed_in": "r²SCAN", "before_relaxation": {"source": "a calculated one from the Alexandria database", "space_group": "Pmmm", "cell": {"a": 3.149, "b": 4.279, "c": 4.367}, "sites": [["Mg", "1a", 0, 0, 0], ["Ir", "1d", 0.5, 0, 0.5], ["Pd", "1f", 0.5, 0.5, 0], ["Zn", "1g", 0, 0.5, 0.5]]}}, "notes_on_the_results": {"notes": ["The formation energy is relative to hcp Mg, fcc Ir, fcc Pd (ferromagnetic in r²SCAN, unlike the real metal; the moments lower that metal by about 10 meV per Pd atom) and hcp Zn.", "No lower state came from starting with parallel spins."]}, "run_times": {"relaxation_and_ground_state": ["The learned potential PET-MAD, first guess at the structure, which DFT may not use (4 atoms): 22 s on 4 vCPUs (AMD EPYC).", "Our DFT code, r²SCAN single point, 4 runs (4 atoms): from 6 s (160 k-points, spin-polarised) to 11 s (560 k-points, spin-polarised, light settings) on 4 vCPUs (AMD EPYC), summing to 35 s.", "Our DFT code, r²SCAN relaxation (4 atoms, 648 k-points, 5 steps): 15 s on 4 vCPUs (AMD EPYC).", "Our DFT code, r²SCAN relaxation (4 atoms, 3,630 k-points, 5 steps): 10 s on 16 vCPUs (AMD EPYC).", "Our DFT code, r²SCAN single point with band energies (4 atoms, 756 k-points, bands at 606 k-points): 20 s on 4 vCPUs (AMD EPYC).", "Our DFT code, r²SCAN single point with density of states (4 atoms, 2,662 k-points): 24 s on 4 vCPUs (AMD EPYC).", "Our DFT code, r²SCAN+SOC single point with density of states (4 atoms, 2,662 k-points): 23 s on 16 vCPUs (AMD EPYC).", "Together these used 17 vCPU-minutes."]}}